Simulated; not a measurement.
{"formula": "Ca2Rh5Ge4", "space_group": "Fmmm", "property": "optical response and colour of a metal", "method": {"name": "r²SCAN", "program": "dft", "known_error": "In our tests on 21 metals, its reflectance near 633 nm missed the measured one by 4 percentage points in the median, but by 19 to 28 in copper, TiN and AuAl₂, and in an earlier test by 38 in VN."}, "notes": ["The spectrum is that of independent particles, without local fields or spin–orbit coupling. The free electrons' damping isn't calculated, but taken as 0.1 eV. The transitions between bands are smeared by 0.1 eV, and their lifetimes, which would smooth peaks and dips, are left out.", "A reflectance is a flat surface's at normal incidence, and the colour is that of its mirror reflection in daylight. They and ε are means over polarisations. The film is free-standing and has that mean ε, and the sunlight is AM1.5G. The sphere is far smaller than the wavelength, and a value for a range is a mean over photon energy.", "The lowest plasmon is taken as the first energy at which ε₁ rises through zero with an ε₂ under 2, or under 5 if that zero is sharp. The strongest peak of energy loss can lie far higher. Over 8 eV ε₁ often grazes zero, so the plasmon can be many eV wide, and another zero could have counted. Its energy hasn't been tested against measurement."], "values": {"unscreened_plasma_energy_of_free_electrons_eV": 3.89, "least_unscreened_plasma_energy_over_polarisations_eV": 1.99, "polarisation_of_plasmon_and_onset": "along c", "lowest_plasmon_eV": 16.92, "interband_onset_eV": null, "reflectance_percent": {"450 nm": 43, "550 nm": 51, "633 nm": 56, "650 nm": 57}, "permittivity_at_633_nm": {"ε1": -2.3, "ε2": 13}, "interband_ε2": {"0.5 eV": 56, "0.75 eV": 39, "1 eV": 31, "1.25 eV": 22, "1.5 eV": 17, "2 eV": 13, "3 eV": 9.4, "5 eV": 6.8}, "plasmonic_quality_−ε1/ε2_at_633_nm": 0.18, "colour_CIELAB": {"L*": 77, "a*": 1, "b*": 8, "C*": 8}, "sunlight_absorbed_by_an_opaque_piece_percent": 44, "daylight_through_a_10_nm_film_percent": 35, "width_of_hyperbolic_range_eV": 0.0, "absorption_of_a_small_sphere_in_water_um2_per_um3": {"400 to 700 nm": 21, "700 to 1350 nm": 4.9}, "mean_interband_ε2_from_800_to_2500_nm": 31}, "structure": {"cell": {"a": 5.694, "b": 9.779, "c": 14.312}, "sites": [["Ca", "8i", 0, 0, 0.3751], ["Rh", "4a", 0, 0, 0], ["Rh", "8e", 0.25, 0.25, 0], ["Rh", "8f", 0.25, 0.25, 0.25], ["Ge", "16m", 0, 0.1593, 0.1294]], "relaxed_in": "r²SCAN", "starting_structure": "a calculated one from the Alexandria database"}, "ground_state": {"method": "r²SCAN", "program": "dft", "energy_above_hull_meV_per_atom": 64, "magnetic_order": "none"}, "notes_on_the_results": {"notes": ["The free electrons' plasma energy is 3.89 eV (2.8 along a, 2.0 along b and 5.8 along c). The plasmon is given for light polarised along c, where the crystal conducts best. That polarisation's ε₁ first rises through zero at 4.32 eV, but with an ε₂ of 6.0 that is too damped to count as a plasmon. The lowest zero that is sharp, or has little loss, is the plasmon at 16.92 eV.", "For light polarised along c, the ε₂ of the transitions between bands is already over 1 at 0.3 eV, the lowest energy that is looked at, so no onset is given. A clear window, in which it stays under 1 just above the plasmon, is looked for only where the plasmon lies under 5 eV.", "At 633 nm, by axis, ε is 4.3 + 15i along a, 2.7 + 15i along b and −14 + 9.0i along c. Depending on the polarisation, it reflects 45% along a, 46% along b and 77% along c, a contrast of 32 points.", "The absorption of a small sphere of it in water has no strong, clear peak between 0.5 and 5 eV, but rises to 54 μm² per μm³ by 5 eV. The sphere's plasmon needs ε₁ near −3.5 and a small ε₂.", "From 0.31 eV to 4.31 eV, ε₁ is negative for one polarisation and positive for another, and that is the widest of several such stretches. But to count as hyperbolic it has to be larger in size than ε₂ in both, and no such range is 0.05 eV wide. Within that stretch it comes nearest at 1.20 eV, where ε is 0.05 + 21i along a, 11 + 19i along b and −46 + 35i along c."]}, "run_times": {"this_property": ["r²SCAN single point with independent-particle optics (11 atoms, 300 k-points, 150-point k-mesh for the optics, 177 bands, k·p interpolation between the k-points): 86 s on 4 vCPUs (AMD EPYC)."]}}